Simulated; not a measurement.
{"formula": "C12H18N4NiO3", "space_group": "P-1", "property": "effective masses", "method": {"name": "r²SCAN+rVV10 without spin–orbit coupling or phonons, as the bare bands' conductivity masses, averaged over each edge's carriers at 300 K", "program": "The DFT code and BoltzTraP2 26.3.1"}, "notes": ["A carrier's mass is the harmonic mean over directions.", "The distance to the next band is the least at one k-point, among the states within 0.1 eV of the edge.", "A density-of-states mass gives the effective density of states at 300 K, and can lie under the conductivity mass where a band isn't parabolic.", "Values are capped at 50 mₑ. A heavier mass is only rough, and the interpolation's noise can make it far too light.", "Coordinates of k are in the reciprocal axes of the conventional cell."], "caution": "Some of these results are doubtful; see the notes after them.", "structure": {"cell": {"a": 7.824, "b": 9.673, "c": 9.629, "alpha": 112.76, "beta": 102.94, "gamma": 104.8}, "sites": [["N", "2i", 0.1612, 0.0197, 0.362], ["N", "2i", 0.2045, 0.7273, 0.1354], ["N", "2i", 0.2911, 0.9422, 0.5691], ["N", "2i", 0.3223, 0.6994, 0.3809], ["H", "2i", 0.0611, 0.0183, 0.8334], ["H", "2i", 0.0502, 0.753, 0.6826], ["H", "2i", 0.0064, 0.7476, 0.9645], ["H", "2i", 0.0252, 0.5166, 0.7665], ["H", "2i", 0.0597, 0.2845, 0.5855], ["H", "2i", 0.1848, 0.3313, 0.3312], ["H", "2i", 0.168, 0.071, 0.1699], ["H", "2i", 0.1868, 0.3917, 0.8911], ["H", "2i", 0.2463, 0.8641, 0.014], ["H", "2i", 0.2512, 0.6443, 0.7951], ["H", "2i", 0.2301, 0.6189, 0.534], ["H", "2i", 0.2933, 0.3822, 0.6041], ["H", "2i", 0.3503, 0.8833, 0.7613], ["H", "2i", 0.3798, 0.2735, 0.1235], ["H", "2i", 0.377, 0.1599, 0.9598], ["H", "2i", 0.4054, 0.5421, 0.9464], ["H", "2i", 0.4747, 0.669, 0.5723], ["H", "2i", 0.4556, 0.0465, 0.2888], ["Ni", "2i", 0.2336, 0.8464, 0.351], ["C", "2i", 0.0895, 0.2416, 0.3496], ["C", "2i", 0.0824, 0.0705, 0.2454], ["C", "2i", 0.1494, 0.7464, 0.9898], ["C", "2i", 0.1637, 0.2736, 0.5262], ["C", "2i", 0.165, 0.6023, 0.856], ["C", "2i", 0.2017, 0.1268, 0.5084], ["C", "2i", 0.2606, 0.5229, 0.9441], ["C", "2i", 0.2647, 0.6107, 0.11], ["C", "2i", 0.2846, 0.0883, 0.6374], ["C", "2i", 0.3313, 0.5849, 0.2531], ["C", "2i", 0.3568, 0.7053, 0.5389], ["C", "2i", 0.3928, 0.8784, 0.6594], ["O", "2i", 0.3389, 0.1851, 0.7838], ["O", "2i", 0.3842, 0.1675, 0.0652], ["O", "2i", 0.383, 0.4718, 0.2473]], "relaxed_in": "r²SCAN+rVV10", "starting_structure": "a measured one from the Crystallography Open Database"}, "values": {"electron_mass_mₑ": 4.1, "electron_masses_by_direction_mₑ": {"at 20° from [011]": 1.9, "at 6° from a": 5.0, "at 2° from [01−1]": "over 50"}, "electron_density_of_states_mass_mₑ": 6.1, "effective_density_of_conduction_states_at_300_K_per_cm3": 3.8e+20, "conduction_bottom_at": "zone-boundary point k = (0.5, −0.5, 0.5)", "distance_to_the_next_conduction_band_eV": 0.15, "hole_mass_mₑ": "over 50", "hole_masses_by_direction_mₑ": {"at 13° from [011]": 48, "at 13° from the normal to the bc plane": "over 50", "at 2° from [01−1]": "over 50"}, "hole_density_of_states_mass_mₑ": 23, "effective_density_of_valence_states_at_300_K_per_cm3": 2.7e+21, "valence_top_at": "near k = (0.29, −0.02, 0.29)", "distance_to_the_next_valence_band_eV": 0.01}, "ground_state": {"method": "r²SCAN+rVV10", "program": "dft", "energy_above_hull_meV_per_atom": 150, "magnetic_order": "none"}, "notes_on_the_results": {"notes": ["Electrons, whose edge lies at the zone-boundary point k = (0.5, −0.5, 0.5): 1.92 mₑ at 20° from [011], 4.97 at 6° from a and 96 at 2° from [01−1], with a harmonic mean of 4.09. Their density-of-states mass, with all bands and valleys, is 6.11 mₑ. At the edge's own wavevector, the next band lies 0.41 eV higher. Among the states within 0.1 eV of the edge, that vertical distance falls to about 0.15 eV.", "Holes, whose edge lies at a point near k = (0.29, −0.02, 0.29): 47.7 mₑ at 13° from [011], 63 at 13° from the normal to the bc plane and 1200 at 2° from [01−1], with a harmonic mean of 80. Their density-of-states mass, with all bands and valleys, is 22.7 mₑ. At the edge's own wavevector, the next band lies 0.07 eV lower. Among the states within 0.1 eV of the edge, that vertical distance falls to about 0.01 eV.", "HSE06 puts the valence top at zone-boundary point k = (0.5, −0.5, 0.5), so the holes' masses may differ from these.", "The gap of these bands, 1.79 eV, is well under HSE06's with spin–orbit coupling, 3.22, so their edges may be other states than the real ones, or have other shapes.", "A check of the slopes at some points suggests that the interpolation makes the holes about 9% too heavy.", "The remaining notes are on the crystal's structure and ground state.", "Its volume ends 9% smaller and its cell's a ends 7% shorter than in the measured structure from which it began. The calculation leaves out thermal and zero-point expansion.", "In our tests on crystals of molecules, so narrow a gap in r²SCAN+rVV10 was typically 40 to 50% narrower than HSE06's."], "on_the_method": {"known_error": "We have no test on crystals of molecules or on bands as narrow as its electrons' and holes', whose masses depend strongly on the functional, and whose real carriers often hop as small polarons."}}, "run_times": {"this_property": ["r²SCAN+rVV10 single point with band energies, 5 runs (76 atoms, 3×3×3 k-mesh): from 15 s (bands at 2 k-points) to 87 s (bands at 320 k-points) on 16 vCPUs, summing to 4.5 min.", "BoltzTraP2, band interpolation and Boltzmann transport (76 atoms, 8 bands, 325 irreducible k-points): 3 s on 4 vCPUs (Intel Xeon).", "Together these used 72 vCPU-minutes."]}}